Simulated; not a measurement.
{"formula": "AlBO3", "space_group": "R-3c", "property": "band gap under pressure", "method": {"name": "r²SCAN, from cells of slightly less and more volume with the shape and atoms relaxed, at 0 K", "program": "dft", "known_error": "In our tests of r²SCAN on nine mostly stiff crystals without moments, the gap's dE/d ln V was on average 1.0 eV from the measured one and its dE/dP 7 meV per GPa, though a soft crystal's error per GPa can be many times that."}, "notes": ["The remaining notes are on the crystal's structure and ground state.", "The gap in r²SCAN is typically 20 to 30% too narrow, by our tests."], "caution": "Some of these results are doubtful; see the notes after them.", "values": {"gap_slope_with_pressure_meV_per_GPa": null, "gap_slope_with_log_volume_eV": null, "least_direct_gap_slope_with_log_volume_eV": null, "hydrostatic_bulk_modulus_GPa": 221}, "structure": {"cell": {"a": 4.465, "c": 13.753}, "sites": [["Al", "6b", 0, 0, 0], ["B", "6a", 0, 0, 0.25], ["O", "18e", 0.3085, 0, 0.25]], "relaxed_in": "r²SCAN", "starting_structure": "a measured one from the Crystallography Open Database"}, "measured": ["The measured bulk modulus is 207.2 GPa, at room temperature, by x-ray diffraction under pressure, on a powder (Santamaría-Pérez et al., Journal of Physical Chemistry C, 2014).", "A bulk modulus that is fitted to volumes under pressure depends on how fast the fit lets it rise with pressure, and can be off by several per cent. At room temperature it also tends to lie below its value at 0 K."], "ground_state": {"method": "r²SCAN", "program": "dft", "energy_above_hull_meV_per_atom": 2, "band_gap_eV": 6.85, "magnetic_order": "none"}, "notes_on_the_results": {"notes": ["With 2% less and more volume (steps of 0.02 in ln V), and the shape and atoms relaxed, the pressure changes by +4.60 and −4.23 GPa, which is a bulk modulus of 221 GPa. Each 1% of volume changes a by 0.26% and c by 0.48%.", "The r²SCAN gap changes by +36 meV when squeezed and by −50 meV when stretched. Those make no single slope. The squeezed side alone gives a dE/d ln V of −1.79 eV and the stretched side −2.48, and neither counts as a result.", "The least direct gap changes by +34 meV when squeezed and by −55 meV when stretched. Those make no single slope. The squeezed side alone gives a dE/d ln V of −1.72 eV and the stretched side −2.77, and neither counts as a result."]}, "run_times": {"this_property": ["r²SCAN relaxation in a fixed cell, 3 runs (10 atoms, 675 k-points): from 8 s (2 steps) to 19 s (3 steps) on 4 vCPUs (Intel Xeon), summing to 37 s.", "r²SCAN relaxation in a fixed cell, 2 runs (10 atoms, 675 k-points): 4 s (1 step) and 9 s (3 steps) on 16 vCPUs (AMD EPYC).", "r²SCAN single point with band energies, 3 runs (10 atoms, 100 k-points, bands at 51 k-points): 6 s each on 4 vCPUs (AMD EPYC), summing to 18 s.", "Together these used 7.1 vCPU-minutes."]}}